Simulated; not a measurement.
{"series": "Core levels of the products of the adsorption of ZnEt2 on metals with adsorbed O", "what_changes": "the metal, with its usual cover of O", "about": "These values are gathered from the members' own records, and the series may have further members that aren't given here. A pair of members is compared in the methods that have both. The methods disagree on it if two put it in opposite orders, each by more than any stated margin, and it's otherwise too close to tell if one is within that margin. Signs are counted likewise. A percentage is null where the mean size is within the margin. Agreement between methods doesn't show that they're right.", "quantities": [{"quantity": "Zn 2p3/2 binding energy from the Fermi level, in eV", "methods_and_checks": ["Plane-wave PAW DFT in VASP 6.6.1, as the difference of total energies with and without a core hole, corrected on a surface for the hole's periodic images. Each functional takes the same structure, which r²SCAN+rVV10 in our DFT code relaxed, mostly from a learned potential's proposal. Each element's binding energies are tied to one measured line, so the functionals' agreement on their size shows little, and it's their changes between members that test them. The runs have a frozen core, and on our test molecules r²SCAN's 2p shifts of Al, Si, P and S were on average 6 to 7% larger than all-electron PySCF's, by up to 0.6 eV, and some metals' were off by as large a share or more. A small shift whose initial- and final-state parts nearly cancel can be off by a larger one. A member with unlike atoms of an element gives the sort that its note names. Unless the quantity names an element, that atom can be of another element from one member to the next, as the one that binds comes first. Outside metals each face has its own zero, its vacuum level, so a change of binding energy between faces includes that of their potentials, and spectra wouldn't show it as it stands. Members can differ in their site and coverage, and their own records have the known errors."], "members": [{"member": "Mo(110), with half a layer of O in threefold hollows (2×1)", "note": "2p3/2 of Zn in C2H5Zn, bonded to C, and to 3 Mo of the surface; its sort is unchecked against measurements", "r²SCAN": 1021.39, "RPBE": 1021.39, "PBEsol": 1021.36}, {"member": "Ru(0001), with a quarter layer of O in hcp hollows (2×2)", "note": "2p3/2 of Zn in C2H5Zn, bonded to C, and to 3 Ru of the surface; its sort is unchecked against measurements", "r²SCAN": 1021.15, "RPBE": 1021.15, "PBEsol": 1021.11}, {"member": "Ir(111), with a quarter layer of O in fcc hollows (2×2)", "note": "2p3/2 of Zn in C2H5Zn, bonded to C, and to 3 Ir of the surface; its sort is unchecked against measurements", "r²SCAN": 1020.88, "RPBE": 1020.93, "PBEsol": 1020.9}], "agreement": {"margin": 0.1, "all methods": {"on_each_member's_sign": {"agree": 3, "disagree": 0}, "on_each_pair's_order": {"agree": 3, "disagree": 0}}, "RPBE against r²SCAN": {"on_each_member's_sign": {"agree": 3, "disagree": 0}, "on_each_pair's_order": {"agree": 3, "disagree": 0}, "mean_difference": 0.0167, "mean_absolute_difference_as_percent_of_the_mean_size": 0.0, "mean_absolute_difference_in_changes_between_members_as_percent_of_their_mean_size": 9.8}, "PBEsol against r²SCAN": {"on_each_member's_sign": {"agree": 3, "disagree": 0}, "on_each_pair's_order": {"agree": 3, "disagree": 0}, "mean_difference": -0.0167, "mean_absolute_difference_as_percent_of_the_mean_size": 0.0, "mean_absolute_difference_in_changes_between_members_as_percent_of_their_mean_size": 11.8}}}, {"quantity": "shift from free ZnEt2's Zn bonded to 2 C, in eV", "methods_and_checks": ["Plane-wave PAW DFT in VASP 6.6.1, as the difference of total energies with and without a core hole, corrected on a surface for the hole's periodic images. Each functional takes the same structure, which r²SCAN+rVV10 in our DFT code relaxed, mostly from a learned potential's proposal. Each element's binding energies are tied to one measured line, so the functionals' agreement on their size shows little, and it's their changes between members that test them. The runs have a frozen core, and on our test molecules r²SCAN's 2p shifts of Al, Si, P and S were on average 6 to 7% larger than all-electron PySCF's, by up to 0.6 eV, and some metals' were off by as large a share or more. A small shift whose initial- and final-state parts nearly cancel can be off by a larger one. A member with unlike atoms of an element gives the sort that its note names. Unless the quantity names an element, that atom can be of another element from one member to the next, as the one that binds comes first. Outside metals each face has its own zero, its vacuum level, so a change of binding energy between faces includes that of their potentials, and spectra wouldn't show it as it stands. Members can differ in their site and coverage, and their own records have the known errors."], "members": [{"member": "Mo(110), with half a layer of O in threefold hollows (2×1)", "note": "2p3/2 of Zn in C2H5Zn, bonded to C, and to 3 Mo of the surface; counted from free ZnEt2's Zn bonded to 2 C; its sort is unchecked against measurements", "r²SCAN": -1.93, "RPBE": -1.98, "PBEsol": -1.85}, {"member": "Ru(0001), with a quarter layer of O in hcp hollows (2×2)", "note": "2p3/2 of Zn in C2H5Zn, bonded to C, and to 3 Ru of the surface; counted from free ZnEt2's Zn bonded to 2 C; its sort is unchecked against measurements", "r²SCAN": -2.06, "RPBE": -2.11, "PBEsol": -1.95}, {"member": "Ir(111), with a quarter layer of O in fcc hollows (2×2)", "note": "2p3/2 of Zn in C2H5Zn, bonded to C, and to 3 Ir of the surface; counted from free ZnEt2's Zn bonded to 2 C; its sort is unchecked against measurements", "r²SCAN": -1.83, "RPBE": -1.88, "PBEsol": -1.73}], "agreement": {"margin": 0.1, "all methods": {"on_each_member's_sign": {"agree": 3, "disagree": 0}, "on_each_pair's_order": {"agree": 1, "disagree": 0, "too_close_to_tell": 2}}, "RPBE against r²SCAN": {"on_each_member's_sign": {"agree": 3, "disagree": 0}, "on_each_pair's_order": {"agree": 2, "disagree": 0, "too_close_to_tell": 1}, "mean_difference": -0.05, "mean_absolute_difference_as_percent_of_the_mean_size": 2.6, "mean_absolute_difference_in_changes_between_members_as_percent_of_their_mean_size": 0.0}, "PBEsol against r²SCAN": {"on_each_member's_sign": {"agree": 3, "disagree": 0}, "on_each_pair's_order": {"agree": 1, "disagree": 0, "too_close_to_tell": 2}, "mean_difference": 0.0967, "mean_absolute_difference_as_percent_of_the_mean_size": 5.0, "mean_absolute_difference_in_changes_between_members_as_percent_of_their_mean_size": 13.0}}}, {"quantity": "C 1s binding energy from the Fermi level, in eV", "methods_and_checks": ["Plane-wave PAW DFT in VASP 6.6.1, as the difference of total energies with and without a core hole, corrected on a surface for the hole's periodic images. Each functional takes the same structure, which r²SCAN+rVV10 in our DFT code relaxed, mostly from a learned potential's proposal. Each element's binding energies are tied to one measured line, so the functionals' agreement on their size shows little, and it's their changes between members that test them. The runs have a frozen core, and on our test molecules r²SCAN's 2p shifts of Al, Si, P and S were on average 6 to 7% larger than all-electron PySCF's, by up to 0.6 eV, and some metals' were off by as large a share or more. A small shift whose initial- and final-state parts nearly cancel can be off by a larger one. A member with unlike atoms of an element gives the sort that its note names. Unless the quantity names an element, that atom can be of another element from one member to the next, as the one that binds comes first. Outside metals each face has its own zero, its vacuum level, so a change of binding energy between faces includes that of their potentials, and spectra wouldn't show it as it stands. Members can differ in their site and coverage, and their own records have the known errors."], "members": [{"member": "Mo(110), with half a layer of O in threefold hollows (2×1)", "note": "1s of C in C2H5, bonded to 2 H and C, and to 2 Mo of the surface; its sort is unchecked against measurements", "r²SCAN": 283.46, "RPBE": 283.55, "PBEsol": 283.65}, {"member": "Ru(0001), with a quarter layer of O in hcp hollows (2×2)", "note": "1s of C in C2H5, bonded to 2 H and C, and to 2 Ru of the surface; its sort is unchecked against measurements", "r²SCAN": 283.75, "RPBE": 283.84, "PBEsol": 283.92}, {"member": "Ir(111), with a quarter layer of O in fcc hollows (2×2)", "note": "1s of C in C2H5, bonded to 2 H and C, and to Ir of the surface; its sort is unchecked against measurements", "r²SCAN": 282.69, "RPBE": 282.82, "PBEsol": 282.89}], "agreement": {"margin": 0.1, "all methods": {"on_each_member's_sign": {"agree": 3, "disagree": 0}, "on_each_pair's_order": {"agree": 3, "disagree": 0}}, "RPBE against r²SCAN": {"on_each_member's_sign": {"agree": 3, "disagree": 0}, "on_each_pair's_order": {"agree": 3, "disagree": 0}, "mean_difference": 0.103, "mean_absolute_difference_as_percent_of_the_mean_size": 0.0, "mean_absolute_difference_in_changes_between_members_as_percent_of_their_mean_size": 3.8}, "PBEsol against r²SCAN": {"on_each_member's_sign": {"agree": 3, "disagree": 0}, "on_each_pair's_order": {"agree": 3, "disagree": 0}, "mean_difference": 0.187, "mean_absolute_difference_as_percent_of_the_mean_size": 0.1, "mean_absolute_difference_in_changes_between_members_as_percent_of_their_mean_size": 2.8}}}, {"quantity": "shift from free ZnEt2's C bonded to 2 H, C and Zn, in eV", "methods_and_checks": ["Plane-wave PAW DFT in VASP 6.6.1, as the difference of total energies with and without a core hole, corrected on a surface for the hole's periodic images. Each functional takes the same structure, which r²SCAN+rVV10 in our DFT code relaxed, mostly from a learned potential's proposal. Each element's binding energies are tied to one measured line, so the functionals' agreement on their size shows little, and it's their changes between members that test them. The runs have a frozen core, and on our test molecules r²SCAN's 2p shifts of Al, Si, P and S were on average 6 to 7% larger than all-electron PySCF's, by up to 0.6 eV, and some metals' were off by as large a share or more. A small shift whose initial- and final-state parts nearly cancel can be off by a larger one. A member with unlike atoms of an element gives the sort that its note names. Unless the quantity names an element, that atom can be of another element from one member to the next, as the one that binds comes first. Outside metals each face has its own zero, its vacuum level, so a change of binding energy between faces includes that of their potentials, and spectra wouldn't show it as it stands. Members can differ in their site and coverage, and their own records have the known errors."], "members": [{"member": "Mo(110), with half a layer of O in threefold hollows (2×1)", "note": "1s of C in C2H5, bonded to 2 H and C, and to 2 Mo of the surface; counted from free ZnEt2's C bonded to 2 H, C and Zn; its sort is unchecked against measurements", "r²SCAN": -0.9, "RPBE": -0.98, "PBEsol": -0.81}, {"member": "Ru(0001), with a quarter layer of O in hcp hollows (2×2)", "note": "1s of C in C2H5, bonded to 2 H and C, and to 2 Ru of the surface; counted from free ZnEt2's C bonded to 2 H, C and Zn; its sort is unchecked against measurements", "r²SCAN": -0.49, "RPBE": -0.58, "PBEsol": -0.39}, {"member": "Ir(111), with a quarter layer of O in fcc hollows (2×2)", "note": "1s of C in C2H5, bonded to 2 H and C, and to Ir of the surface; counted from free ZnEt2's C bonded to 2 H, C and Zn; its sort is unchecked against measurements", "r²SCAN": -1.05, "RPBE": -1.14, "PBEsol": -0.99}], "agreement": {"margin": 0.1, "all methods": {"on_each_member's_sign": {"agree": 3, "disagree": 0}, "on_each_pair's_order": {"agree": 3, "disagree": 0}}, "RPBE against r²SCAN": {"on_each_member's_sign": {"agree": 3, "disagree": 0}, "on_each_pair's_order": {"agree": 3, "disagree": 0}, "mean_difference": -0.0867, "mean_absolute_difference_as_percent_of_the_mean_size": 10.7, "mean_absolute_difference_in_changes_between_members_as_percent_of_their_mean_size": 1.8}, "PBEsol against r²SCAN": {"on_each_member's_sign": {"agree": 3, "disagree": 0}, "on_each_pair's_order": {"agree": 3, "disagree": 0}, "mean_difference": 0.0833, "mean_absolute_difference_as_percent_of_the_mean_size": 10.2, "mean_absolute_difference_in_changes_between_members_as_percent_of_their_mean_size": 7.1}}}, {"quantity": "shift from free ZnEt2's C bonded to 3 H and C, in eV", "methods_and_checks": ["Plane-wave PAW DFT in VASP 6.6.1, as the difference of total energies with and without a core hole, corrected on a surface for the hole's periodic images. Each functional takes the same structure, which r²SCAN+rVV10 in our DFT code relaxed, mostly from a learned potential's proposal. Each element's binding energies are tied to one measured line, so the functionals' agreement on their size shows little, and it's their changes between members that test them. The runs have a frozen core, and on our test molecules r²SCAN's 2p shifts of Al, Si, P and S were on average 6 to 7% larger than all-electron PySCF's, by up to 0.6 eV, and some metals' were off by as large a share or more. A small shift whose initial- and final-state parts nearly cancel can be off by a larger one. A member with unlike atoms of an element gives the sort that its note names. Unless the quantity names an element, that atom can be of another element from one member to the next, as the one that binds comes first. Outside metals each face has its own zero, its vacuum level, so a change of binding energy between faces includes that of their potentials, and spectra wouldn't show it as it stands. Members can differ in their site and coverage, and their own records have the known errors."], "members": [{"member": "Mo(110), with half a layer of O in threefold hollows (2×1)", "note": "1s of C in C2H5, bonded to 3 H and C; counted from free ZnEt2's C bonded to 3 H and C; its sort is unchecked against measurements", "r²SCAN": -1.18, "RPBE": -1.27, "PBEsol": -1.13}, {"member": "Ru(0001), with a quarter layer of O in hcp hollows (2×2)", "note": "1s of C in C2H5, bonded to 3 H and C; counted from free ZnEt2's C bonded to 3 H and C; its sort is unchecked against measurements", "r²SCAN": -0.78, "RPBE": -0.92, "PBEsol": -0.76}, {"member": "Ir(111), with a quarter layer of O in fcc hollows (2×2)", "note": "1s of C in C2H5, bonded to 3 H and C; counted from free ZnEt2's C bonded to 3 H and C; its sort is unchecked against measurements", "r²SCAN": -1.35, "RPBE": -1.43, "PBEsol": -1.3}], "agreement": {"margin": 0.1, "all methods": {"on_each_member's_sign": {"agree": 3, "disagree": 0}, "on_each_pair's_order": {"agree": 3, "disagree": 0}}, "RPBE against r²SCAN": {"on_each_member's_sign": {"agree": 3, "disagree": 0}, "on_each_pair's_order": {"agree": 3, "disagree": 0}, "mean_difference": -0.103, "mean_absolute_difference_as_percent_of_the_mean_size": 9.4, "mean_absolute_difference_in_changes_between_members_as_percent_of_their_mean_size": 10.5}, "PBEsol against r²SCAN": {"on_each_member's_sign": {"agree": 3, "disagree": 0}, "on_each_pair's_order": {"agree": 3, "disagree": 0}, "mean_difference": 0.04, "mean_absolute_difference_as_percent_of_the_mean_size": 3.6, "mean_absolute_difference_in_changes_between_members_as_percent_of_their_mean_size": 5.3}}}, {"quantity": "shift from the substrate's own line, of a surface atom that the species has changed, in eV", "methods_and_checks": ["Plane-wave PAW DFT in VASP 6.6.1, as the difference of total energies with and without a core hole, corrected on a surface for the hole's periodic images. Each functional takes the same structure, which r²SCAN+rVV10 in our DFT code relaxed, mostly from a learned potential's proposal. Each element's binding energies are tied to one measured line, so the functionals' agreement on their size shows little, and it's their changes between members that test them. The runs have a frozen core, and on our test molecules r²SCAN's 2p shifts of Al, Si, P and S were on average 6 to 7% larger than all-electron PySCF's, by up to 0.6 eV, and some metals' were off by as large a share or more. A small shift whose initial- and final-state parts nearly cancel can be off by a larger one. A member with unlike atoms of an element gives the sort that its note names. Unless the quantity names an element, that atom can be of another element from one member to the next, as the one that binds comes first. Outside metals each face has its own zero, its vacuum level, so a change of binding energy between faces includes that of their potentials, and spectra wouldn't show it as it stands. Members can differ in their site and coverage, and their own records have the known errors."], "members": [{"member": "Mo(110), with half a layer of O in threefold hollows (2×1)", "note": "3d5/2 of surface Mo bonded to O and 10 Mo, and to C of the species; its sort is unchecked against measurements", "r²SCAN": 0.25, "RPBE": 0.2, "PBEsol": 0.2}, {"member": "Ru(0001), with a quarter layer of O in hcp hollows (2×2)", "note": "3d5/2 of surface Ru bonded to O and 9 Ru, and to C of the species; its sort is unchecked against measurements", "r²SCAN": 0.17, "RPBE": 0.15, "PBEsol": 0.15}, {"member": "Ir(111), with a quarter layer of O in fcc hollows (2×2)", "note": "4f7/2 of surface Ir bonded to 9 Ir, and to C of the species; its sort is unchecked against measurements", "r²SCAN": -0.52, "RPBE": -0.5, "PBEsol": -0.49}], "agreement": {"margin": 0.1, "all methods": {"on_each_member's_sign": {"agree": 3, "disagree": 0}, "on_each_pair's_order": {"agree": 2, "disagree": 0, "too_close_to_tell": 1}}, "RPBE against r²SCAN": {"on_each_member's_sign": {"agree": 3, "disagree": 0}, "on_each_pair's_order": {"agree": 2, "disagree": 0, "too_close_to_tell": 1}, "mean_difference": -0.0167, "mean_absolute_difference_as_percent_of_the_mean_size": 9.6, "mean_absolute_difference_in_changes_between_members_as_percent_of_their_mean_size": 9.1}, "PBEsol against r²SCAN": {"on_each_member's_sign": {"agree": 3, "disagree": 0}, "on_each_pair's_order": {"agree": 2, "disagree": 0, "too_close_to_tell": 1}, "mean_difference": -0.0133, "mean_absolute_difference_as_percent_of_the_mean_size": 10.6, "mean_absolute_difference_in_changes_between_members_as_percent_of_their_mean_size": 10.4}}}]}